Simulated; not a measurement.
{"formula": "Rb3Sc(AsO4)2", "space_group": "P-3m1", "property": "refractive index and optical absorption", "method": {"name": "r²SCAN by independent particles, moved to HSE06's gap, without excitons, local fields, phonons or spin–orbit coupling", "program": "dft", "known_error": "In our tests on 54 crystals with direct gaps over 1.2 eV, it missed the refractive index measured below the gap by 3% on average, while Abbe numbers were about a quarter too high, and absorption near the edge was often only half the measured."}, "notes": ["Coordinates of k are in the reciprocal axes of the conventional cell.", "The remaining notes are on the crystal's structure and ground state.", "The gap in r²SCAN is typically 20 to 30% too narrow, by our tests."], "values": {"refractive_index_at_long_wavelengths": 1.7, "electronic_permittivity": 2.88, "refractive_index_at_589_nm": 1.72, "refractive_index_at_589_nm_by_polarisation": {"across c": 1.72, "along c": 1.71}, "birefringence_at_long_wavelengths": 0.007, "birefringence_at_589_nm": 0.007, "abbe_number": 50, "onset_of_direct_absorption_at_1_per_μm_eV": 6.39, "onset_above_band_gap_eV": 0.61, "onset_of_direct_absorption_at_10_per_μm_eV": 6.77, "direct_absorption_at_589_nm_per_μm": 0, "efficiency_of_an_ideal_solar_cell_0.5_μm_thick_by_direct_absorption_percent": 0.0}, "structure": {"cell": {"a": 5.751, "c": 7.98}, "sites": [["Rb", "1a", 0, 0, 0], ["Rb", "2d", "1/3", "2/3", 0.2704], ["Sc", "1b", 0, 0, 0.5], ["As", "2d", "1/3", "2/3", 0.7246], ["O", "2d", "1/3", "2/3", 0.9319], ["O", "6i", 0.1728, 0.8272, 0.6518]], "relaxed_in": "r²SCAN", "starting_structure": "a calculated one from the Alexandria database"}, "ground_state": {"method": "r²SCAN", "program": "dft", "energy_above_hull_meV_per_atom": 0, "magnetic_order": "none"}, "notes_on_the_results": {"notes": ["Every transition is moved up by 1.24 eV, which makes the least direct gap 6.00 eV, as in HSE06. The band gap in HSE06 is 5.78 eV, and without phonons nothing is absorbed between the two.", "The transition across r²SCAN's least direct gap, at a point near k = (0.03, 0, 0.16), is forbidden or nearly so: its Kane energy 2|p|²/m is under 0.01 eV. The first transition at that point whose mean Kane energy is 1 eV or more lies 0.92 eV higher.", "Direct absorption that is under 1 per μm, but can still matter in a thick piece, begins at the least direct gap of 6.00 eV.", "Some polarisation reaches 1 per μm at 6.37 eV, and at 6.50 eV all of them do, a spread of 0.13 eV. By axis, it is first reached at 6.37 eV across c and 6.50 eV along c.", "Up to 13 eV, the mean ε₂, smoothed by 0.1 eV, has peaks of 3.1 at 8.1 eV, 2.4 at 9.9 eV, 2.8 at 10.7 eV and 2.9 at 11.2 eV.", "The onsets share the error of HSE06's gap. In our tests on crystals other than halides to which it gave 4 to 6 eV, HSE06 missed 14 measured band gaps by 0.4 eV on average, nearly always too narrow, and 28 edges of absorption by as much, either way."]}, "run_times": {"this_property": ["HSE06 single point with band energies (14 atoms, 36 k-points, bands at 4 k-points): 10 s on 16 vCPUs (AMD EPYC).", "r²SCAN single point with independent-particle optics (14 atoms, 100 k-points, 110 bands, k·p interpolation between the k-points): 24 s on 4 vCPUs (AMD EPYC).", "r²SCAN single point with independent-particle optics (14 atoms, 100 k-points, 1 k-point for the optics, 34 empty bands): 9 s on 4 vCPUs (AMD EPYC).", "Together these used 4.9 vCPU-minutes."]}}